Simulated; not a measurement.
{"formula": "TiTaCuAu", "space_group": "P4mm", "property": "orbital make-up of the electronic states", "method": {"name": "r²SCAN, with Löwdin's projections of the states", "program": "our DFT code", "known_error": "In our tests on 61 crystals, our DFT code and VASP agreed within 0.05 eV on a centre and 1 point on a share nine times in ten, but another choice of orbitals often changes a share by 10 to 60% of itself, and typically moves a centre by 0.1 eV, or by 0.3 for an early metal's d and 0.7 for a metal's p."}, "notes": ["Our DFT code projects the states on free atoms' orbitals, made orthogonal by Löwdin's method, and our own script averages over energy, so counts and shares are approximate.", "A shell's centre is the mean energy of the middle 80% of its filled states, over all its element's atoms, and its marks are the means around their 10% and 90% points. Its count includes its share of the bonds, so a formally empty shell has one too.", "Energies are from the Fermi level, and states are counted down to −12 eV, or −17 for Ti 3d and Ta 5d. A shell may have gaps between its marks, so its centre is a mean and needn't be a level. Weight in a distant band can pull a mark far out, and the centre too.", "Densities of states are of both spins, and are converged to about 5%, except beside narrow peaks and in dips. Those at the Fermi level are averaged over about 0.1 eV, so beside a steep edge they take in its tail.", "The rest of the states lies in shells that aren't named, such as most elements' outer s, or in no orbital, as between the atoms. Most metals' empty p shells aren't projected on, so their neighbours' counts and shares take in part of that weight.", "These states are calculated without spin–orbit coupling, which would split Au 5d and Ta 5d."], "structure": {"cell": {"a": 3.229, "c": 6.046}, "sites": [["Ti", "1a", 0, 0, 0], ["Ta", "1b", 0.5, 0.5, 0.2832], ["Cu", "1a", 0, 0, 0.5135], ["Au", "1b", 0.5, 0.5, 0.7526]], "relaxed_in": "r²SCAN", "starting_structure": "a calculated one from the Alexandria database"}, "values": {"filled_shells": {"Ti 3d": {"electrons_per_atom": 2.9, "centre_eV": -2.07, "lower_mark_eV": -5.5, "upper_mark_eV": -0.5}, "Ta 5d": {"electrons_per_atom": 4.1, "centre_eV": -2.4, "lower_mark_eV": -5.2, "upper_mark_eV": -0.6}, "Cu 3d": {"electrons_per_atom": 9.6, "centre_eV": -3.67, "lower_mark_eV": -5.1, "upper_mark_eV": -2.7}, "Au 5d": {"electrons_per_atom": 9.5, "centre_eV": -5.64, "lower_mark_eV": -6.7, "upper_mark_eV": -3.5}}, "states_at_the_fermi_level_per_eV_per_atom": 0.4, "mean_states_per_eV_per_atom_in_ranges_from_the_fermi_level": {"−1.5 to 0 eV": 0.49, "−0.3 to 0 eV": 0.43, "0 to 0.3 eV": 0.57, "0 to 1.5 eV": 0.94}, "shares_at_the_fermi_level_percent": {"Ta 5d": 44, "Ti 3d": 34, "Cu 3d": 5, "Au 5d": 3, "the rest": 15}, "states_at_the_fermi_level_per_eV_per_atom_of_its_element": {"Ti 3d": 0.54, "Ta 5d": 0.71, "Cu 3d": 0.077, "Au 5d": 0.043}}, "ground_state": {"method": "r²SCAN", "program": "our DFT code", "energy_above_hull_meV_per_atom": 48, "magnetic_order": "none"}, "notes_on_the_results": {"notes": ["Within 1.5 eV of the Fermi level the density of states, per eV and atom and averaged over about 0.1 eV, is highest (1.40) at +0.45 eV. Within 1.5 eV of the Fermi level it is lowest (0.40) at −0.05 eV."]}, "run_times": {"this_property": ["Our DFT code, r²SCAN single point with density of states (4 atoms, 726 k-points, 4,400-point k-mesh for the density of states): 31 s on 4 vCPUs (AMD EPYC)."]}}